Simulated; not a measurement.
{"formula": "ScZnAl2", "space_group": "P4/mmm", "property": "electron–phonon coupling and superconductivity", "method": {"name": "Harmonic phonons and their coupling to the electrons by linear response in r²SCAN, without spin–orbit coupling, and then the isotropic Eliashberg equations, with an assumed μ* of 0.13, the conventional value (arXiv:cond-mat/9604124), which we take at the phonons' root mean square energy", "program": "dft", "known_error": "In our tests on 39 superconductors it gave 0.3 to 5.5 times the measured transition temperature, and typically 1.3 times, on 20 its λ was typically 1.5 times the value inferred from experiment, and a few metals that hardly superconduct, or don't, got transitions of up to 12 K."}, "notes": ["The mesh of phonons stands for a supercell 12 Å wide. The electrons' smearing of 0.4 eV, with which the phonons were calculated, can hide a weak charge-density wave. For the sums over the Fermi surface, the phonons and their coupling were interpolated onto a much denser mesh.", "A transition temperature of zero means that none was found down to 0.1 K."], "caution": "Some of these results are doubtful; see the notes after them.", "structure": {"cell": {"a": 4.07, "c": 4.049}, "sites": [["Sc", "1a", 0, 0, 0], ["Zn", "1c", 0.5, 0.5, 0], ["Al", "2e", 0, 0.5, 0.5]], "relaxed_in": "r²SCAN", "starting_structure": "a calculated one, made by putting other elements into a structure from the Materials Project or the Crystallography Open Database and relaxing it with the learned potential PET-OMat"}, "values": {"electron_phonon_coupling_lambda": 0.2, "lambda_by_the_element_that_moves": {"Sc": 0.05, "Zn": 0.05, "Al": 0.1}, "three_lowest_branches_share_of_lambda_percent": 28, "most_strongly_coupled_share_of_the_zone_that_gives_half_of_lambda_percent": 43, "superconducting_temperature_K": 0.0, "superconducting_temperature_at_other_mu_star_K": {"0.10": 0, "0.16": 0}, "superconducting_temperature_anisotropic_K": 0.0, "sommerfeld_coefficient_with_phonon_enhancement_mJ_per_K2_per_mol_of_formula_units": 3.2, "states_of_both_spins_at_fermi_level_per_eV_per_atom": 0.29, "plasma_energy_eV": 5.6, "root_mean_square_fermi_speed_1e6_m_per_s": 0.84, "coupling_weighted_logarithmic_mean_phonon_energy_meV": 23, "coupling_weighted_root_mean_square_phonon_energy_meV": 27, "lambda_times_mean_square_phonon_energy_meV2": 140, "phonon_energy_below_which_half_of_lambda_lies_meV": 24, "highest_phonon_energy_meV": 46}, "ground_state": {"method": "r²SCAN", "program": "dft", "energy_above_hull_meV_per_atom": 3, "magnetic_order": "none"}, "notes_on_the_results": {"notes": ["With an eighth of the points on the mesh for the Fermi surface, λ comes out 2% lower. The full mesh's density of states is within 3% of the converged one. The phonons' own mesh wasn't refined. The phonons were calculated directly at none of the wavevectors that would double the primitive cell, so an instability there could be missed."]}, "run_times": {"this_property": ["r²SCAN single point (4 atoms, 128 k-points): 5 s on 4 vCPUs (Intel Xeon Platinum 8488C).", "r²SCAN relaxation, 2 runs (4 atoms): 5 s (588 k-points, 4 steps) and 20 s (3,168 k-points, 3 steps) on 4 vCPUs (Intel Xeon).", "r²SCAN DFPT electron–phonon coupling with its ground state, Boltzmann resistivity and Eliashberg equations (4 atoms, 9×9×9 k-mesh, 3×3×3 q-mesh, 24×24×24 fine k- and q-mesh): 23 min on 16 vCPUs (AMD EPYC).", "Together these used 6.2 vCPU-hours."]}}